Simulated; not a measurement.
{"property": "local vibrational modes of a defect", "host": "germanium", "formula": "Ge", "defect": "B on a site of Ge paired with Si on a site of Ge", "symbol": "B_Ge–Si_Ge", "charge": "-1", "space_group_of_the_host": "Fd-3m", "series": ["Local modes of B on a site of Ge paired with another defect, in germanium", "Local modes of B_Ge–Si_Ge in germanium, by charge", "Local modes of B_Ge–Si_Ge(-1) across hosts"], "method": "Every value is calculated by DFT, and not measured, in the plane-wave PAW program VASP 6.6.1, and is in the meta-GGA r²SCAN unless it's under another method's name. The cell has 64 sites, on the measured lattice (at 298 K, doi:10.1107/S0021889875010965), with a shifted 2×2×2 k-mesh, a cutoff of 500 eV and the PAW files B_GW, Ge_d and Si. Its charge has a uniform background, and its forces no correction for that. Each run began with a rough one in PBEsol, from neutral atoms, whose mismatch in charge can set off a BRMIX warning there. The form and spin that it starts from were the lowest at this charge in HSE06, in a search of many sites, shapes and spins in our DFT code, on an earlier build, in which this charge is stable for some Fermi levels. That leaves out states whose carrier spreads into the host's bands. Such a search misses a lower form in about 4% of cases. r²SCAN relaxed that start, and moved each light atom (Si#2 and B#1) by ±0.02 Å along three axes. The other force constants began as the perfect supercell's in r²SCAN, with guessed springs for new bonds. Those that a local mode needs were then calculated, by further moves along it, until at least 95% of it lay along calculated moves. That analysis is by our own code. To compare methods, r²SCAN, the screened hybrid HSE06 and the GGAs PBEsol and RPBE were each set to relax the defect in a cell of 64 sites with one k-point, and to move it there along the highest of those modes, up to three (only the highest of a degenerate set), allowing for a small change in their shape. All keep that one lattice. Each method's own would change its values. There is no dispersion term, spin–orbit coupling, temperature or zero-point expansion of the lattice.", "lab_check": "For modes of heavier atoms, r²SCAN passed a check against 45 measured lines in semiconductors, with none in an oxide. It found no mode for one. Its harmonic values of the rest were 2.0% off on average and 9% at worst, and its changes between defects in one host were 8% off, with the right sign in 269 of the 270 that were over 3%. HSE06 was about 2% off, and PBEsol and RPBE 3 to 4% too low. Over both H and heavier atoms, 45 isotope shifts were 4.6% off. Most of the measured lines were read in abstracts, reviews and tables, and no mode in a gap of the host's bands was among them.", "known_error": "No larger cell was tried in this host. In silicon, a cell of this size with this k-mesh mostly gave wavenumbers up to 3% lower than one of 216 sites, and another structure for H beside Pt or Ag. Harder PAW files at 950 eV changed 115 defects' modes by 0.5% on average and 7% at most. Moving every atom changed three defects' by at most 0.2%. A mode near a band's edge can count as local in one cell and not in another, and one can be missed if it's weakly localised, above all in a gap, or if it lies mostly on a displaced neighbour. Under 1,000 cm⁻¹ HSE06's values, which come from its forces, are now and then rough. ", "definitions": "A local mode here lies outside the perfect crystal's phonon bands (over 1% above their top, or in a gap and 2.5% clear of them), and has at least 30% of its kinetic energy on the light atoms and their neighbours. The defect's other atoms may have modes of their own, which are given apart, and only where they were calculated and lie over 2% above the bands. The point group is that of the atoms within about 3 Å of the defect, to 0.05 Å. Modes that it makes degenerate are given as one, at their mean, since the cell's shape and its k-points can split them, and can lower the point group too. Wavenumbers are harmonic unless they're called anharmonic, and are for each element's commonest isotope. Whether a mode shows in infrared absorption or Raman scattering isn't calculated. A light atom's force constants and own wavenumbers are with every other atom held, along its three principal axes, and aren't lines of a spectrum. Its quartiles are those of the wavenumbers among which its kinetic energy along that axis is shared once all atoms move. Inside the host's bands these are rough, since they rest mostly on the perfect crystal's force constants, and are no sharp lines. A small v is a vacancy.", "structure_in_r²SCAN": {"shape": "One B lies on a 4-fold site of Ge, with 1 Si at 2.09 Å and 3 Ge at 2.17 Å. One Si lies 0.30 Å from a 4-fold site of Ge, with 1 B at 2.09 Å and 3 Ge at 2.45 Å. Those two atoms are 2.09 Å apart.", "point_group": "C3v", "atoms_Å": {"B#1": "0.000 0.000 0.000", "Si#2": "1.207 1.208 1.208", "Ge#3": "-1.268 1.215 -1.268", "Ge#4": "1.214 -1.269 -1.268", "Ge#5": "-1.268 -1.269 1.215", "Ge#6": "2.711 2.711 -0.002", "Ge#7": "-0.002 2.711 2.712", "Ge#8": "2.711 -0.002 2.712"}, "largest_force_left_eV/Å": 0.004}, "electrons_in_r²SCAN": {"net_spin_μB": 0, "least_gap_within_one_spin_at_the_k_point_eV": 0.9, "energies_of_other_net_spins_above_it_unrelaxed_with_64_sites_and_one_k_point_eV": {"2 μB": 0.81}}, "top_of_the_host's_phonon_bands_in_r²SCAN": "297 cm⁻¹, from the force constants of a perfect cell of 216 sites.", "local_modes": [{"r²SCAN_wavenumber_cm⁻¹": 584, "degeneracy": 1, "lies": "97% above the host's phonon bands", "motion": "It mainly stretches Si#2–B#1.", "shares_of_its_kinetic_energy": {"B#1": 0.82, "Si#2": 0.16}, "moves_for_a_longest_of_1": {"B#1": "-0.58 -0.58 -0.58", "Si#2": "0.16 0.16 0.16"}, "changes_of_bonds_with_those_moves": {"B#1–Si#2": 1.28, "Si#2–Ge#6": -0.13, "Si#2–Ge#7": -0.13, "Si#2–Ge#8": -0.13, "B#1–Ge#4": -0.37, "B#1–Ge#3": -0.37, "B#1–Ge#5": -0.37}, "direction_of_B#1's_move": "0° from a ⟨111⟩ direction", "isotopes_in_r²SCAN": [{"change": "³⁰Si in place of ²⁸Si at Si#2", "wavenumber_cm⁻¹": 581, "shift_cm⁻¹": -3.1}, {"change": "¹⁰B in place of ¹¹B at B#1", "wavenumber_cm⁻¹": 608, "shift_cm⁻¹": 23.5}], "by_method_with_64_sites_and_one_k_point_cm⁻¹": {"r²SCAN": 597, "HSE06": 607, "PBEsol": 592, "RPBE": 609}, "methods'_range_as_%_of_their_mean": 2.9}, {"r²SCAN_wavenumber_cm⁻¹": 522, "degeneracy": 2, "split_in_this_cell_into_cm⁻¹": [522, 522], "lies": "76% above the host's phonon bands", "shares_of_its_kinetic_energy": {"B#1": 0.92, "Si#2": 0.02}, "isotopes_in_r²SCAN": [{"change": "¹⁰B in place of ¹¹B at B#1", "wavenumber_cm⁻¹": 546, "shift_cm⁻¹": 23.4}], "by_method_with_64_sites_and_one_k_point_cm⁻¹": {"r²SCAN": 537, "HSE06": 553, "PBEsol": 536, "RPBE": 550}, "methods'_range_as_%_of_their_mean": 3.2}, {"r²SCAN_wavenumber_cm⁻¹": 357, "degeneracy": 2, "split_in_this_cell_into_cm⁻¹": [358, 357], "lies": "20% above the host's phonon bands", "shares_of_its_kinetic_energy": {"Si#2": 0.78, "Ge#8": 0.06, "Ge#6": 0.06, "Ge#7": 0.06}, "isotopes_in_r²SCAN": [{"change": "³⁰Si in place of ²⁸Si at Si#2", "wavenumber_cm⁻¹": 348, "shift_cm⁻¹": -9.3}], "by_method_with_64_sites_and_one_k_point_cm⁻¹": {"r²SCAN": 349, "HSE06": 356, "PBEsol": 339, "RPBE": 351}, "methods'_range_as_%_of_their_mean": 4.8}, {"r²SCAN_wavenumber_cm⁻¹": 324, "degeneracy": 1, "lies": "9% above the host's phonon bands", "shares_of_its_kinetic_energy": {"Si#2": 0.56, "B#1": 0.1, "Ge#6": 0.06, "Ge#7": 0.06, "Ge#8": 0.06, "Ge#3": 0.03, "Ge#4": 0.03, "Ge#5": 0.03}, "moves_for_a_longest_of_1": {"B#1": "-0.38 -0.38 -0.38", "Si#2": "-0.58 -0.58 -0.58", "Ge#3": "0.10 -0.02 0.10", "Ge#4": "-0.02 0.10 0.10", "Ge#5": "0.10 0.10 -0.02", "Ge#6": "0.14 0.14 -0.02", "Ge#7": "-0.02 0.14 0.14", "Ge#8": "0.14 -0.02 0.14"}, "changes_of_bonds_with_those_moves": {"B#1–Si#2": -0.34, "Si#2–Ge#6": 0.61, "Si#2–Ge#7": 0.61, "Si#2–Ge#8": 0.6, "B#1–Ge#4": -0.36, "B#1–Ge#3": -0.36, "B#1–Ge#5": -0.36}, "direction_of_Si#2's_move": "0° from a ⟨111⟩ direction", "isotopes_in_r²SCAN": [{"change": "³⁰Si in place of ²⁸Si at Si#2", "wavenumber_cm⁻¹": 318, "shift_cm⁻¹": -6.1}, {"change": "¹⁰B in place of ¹¹B at B#1", "wavenumber_cm⁻¹": 326, "shift_cm⁻¹": 1.4}]}], "light_atoms_in_r²SCAN": [{"atom": "Si#2", "neighbours_Å": {"B#1": 2.091, "Ge#6": 2.446, "Ge#7": 2.446, "Ge#8": 2.446}, "principal_axes": [{"axis": "-0.58 -0.58 -0.58", "force_constant_eV/Å²": 12.9, "own_wavenumber_cm⁻¹": 354, "quartiles_cm⁻¹": [280, 320, 320]}, {"axis": "-0.63 -0.13 0.76", "force_constant_eV/Å²": 11.3, "own_wavenumber_cm⁻¹": 332, "quartiles_cm⁻¹": [360, 360, 360]}, {"axis": "0.51 -0.81 0.29", "force_constant_eV/Å²": 11.3, "own_wavenumber_cm⁻¹": 332, "quartiles_cm⁻¹": [360, 360, 360]}]}, {"atom": "B#1", "neighbours_Å": {"Si#2": 2.091, "Ge#4": 2.166, "Ge#3": 2.166, "Ge#5": 2.167}, "principal_axes": [{"axis": "-0.58 -0.58 -0.58", "force_constant_eV/Å²": 11.9, "own_wavenumber_cm⁻¹": 542, "quartiles_cm⁻¹": [580, 580, 580]}, {"axis": "-0.73 0.68 0.05", "force_constant_eV/Å²": 10.3, "own_wavenumber_cm⁻¹": 504, "quartiles_cm⁻¹": [520, 520, 520]}, {"axis": "-0.37 -0.45 0.81", "force_constant_eV/Å²": 10.3, "own_wavenumber_cm⁻¹": 504, "quartiles_cm⁻¹": [520, 520, 520]}]}], "bonds_by_method_with_64_sites_and_one_k_point_Å": {"B#1–Si#2": {"r²SCAN": 2.087, "HSE06": 2.085, "PBEsol": 2.078, "RPBE": 2.069}}, "host_crystal": {"primitive_cell_Å": ["0.0000 2.8289 -2.8289", "-2.8285 -2.8288 0.0000", "0.0000 2.8289 2.8289"], "supercell_matrices": {"64 sites": [[2, 4, 2], [2, 0, 2], [2, 0, -2]]}}, "run_times": ["r²SCAN relaxation, force constants and local modes, in VASP, in the small cell, on a 2×2×2 k-mesh (64 atoms): 8,196 s on 32 vCPUs (Intel Xeon).", "r²SCAN relaxation and displacements, in VASP, in the small cell (64 atoms): 2,197 s on 16 vCPUs (AMD EPYC).", "HSE06 relaxation and displacements, in VASP, in the small cell (64 atoms): 3,408 s on 32 vCPUs (AMD EPYC).", "PBEsol relaxation and displacements, in VASP, in the small cell (64 atoms): 479 s on 16 vCPUs (AMD EPYC).", "RPBE relaxation and displacements, in VASP, in the small cell (64 atoms): 1,128 s on 16 vCPUs (AMD EPYC).", "r²SCAN single point at another spin, in VASP, in the small cell (64 atoms): 278 s on 32 vCPUs (AMD EPYC)."]}